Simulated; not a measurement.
{"material": "amorphous SiO₂/largely crystalline HfO₂ with an oxide layer of 75% W and 25% Lu", "family": "dipole layers between amorphous silica and largely crystalline hafnia", "design": {"dopant": "Lu", "codopant": "W", "share": 75}, "added_cations_1e14_per_cm2": {"Lu": 1.81, "W": 5.44}, "method": "Learned potentials made this structure. NEP89 quenched the two films, and PET-MAD relaxed them, and then, with every mass set to 25 u, melted the middle of the stack at 5000 K, held it at 3200 K for 4.5 ps, cooled it to 1400 K in 9 ps and then to 100 K, and relaxed it. r²SCAN at 500 eV (PAW, Γ point, dipole correction) then relaxed it for up to 12 steps, towards 0.12 eV/Å. Atoms tagged 0 stayed where the potentials put them, and those tagged 2 moved as one body. The undoped stacks' and crystalline oxides' values were calculated beforehand in the DFT code, with the same PAW files. A threshold shift is the vacuum step of a blank, which is the same stack with a layer of HfO₂, less this stack's.", "check_against_measurements": "This method missed its check: for six elements, differences between mean shifts were 0.32 V off, where 0.25 was allowed and predicting no change gives 0.44. That supports a large change's direction, and not its size. The other quantities are unchecked. No measured shift was compared for Lu. No measured shift was compared for W.", "limits": "There is no silicon channel, gate metal or fixed charge, and the layer was put at the interface by hand. The potentials have no explicit long-range electrostatics. PET-MAD's energies favour large dipoles more than r²SCAN's do, so it probably exaggerates differences between layers. The slab's free faces can set its gap. The melt's height is fixed by an assumed volume for each oxide, which the added thickness mostly repeats.", "note": "This is one small glass. Its step scatters from glass to glass by 0.6 to 1.2 V, depending on the layer, so only the mean of many is a prediction. A state's shares are as the DFT code divides it among the atoms, and another division would give other shares.", "zero_of_the_shifts": "The blank only adds HfO₂ to HfO₂, which should shift nothing, yet its vacuum step lies 0.26 ± 0.05 V from that of the stack with no layer, for an unknown cause. So the zero of these shifts is unsure by about that much, and those from the blank were mostly more negative than the measured ones. This layer's mean shift is negative from the blank and positive from the stack with no layer, so the calculation doesn't show which way it moves a threshold.", "threshold_shift_of_all_cells_V": {"mean": -0.038, "standard_error": 0.074, "cells": 126, "mean_from_the_stack_with_no_layer": 0.243}, "r2SCAN": {"vacuum_step_hafnia_less_silica_eV": -0.932, "slab_gap_eV": 3.447, "highest_filled_state_shares": {"Si": 0.0, "O": 0.95, "Hf": 0.04, "W": 0.01, "Lu": 0.01}, "lowest_empty_state_shares": {"Si": 0.0, "O": 0.37, "Hf": 0.02, "W": 0.6, "Lu": 0.01}, "threshold_shift_V": -0.461, "largest_force_left_eV_per_angstrom": 0.066, "dopants": {"Lu": {"effective_coordination_number": 4.92, "oxygen_bond_angstrom": 2.165, "share_of_its_oxygens_on_Si": 0.0, "share_of_its_oxygens_on_Hf": 0.18}, "W": {"effective_coordination_number": 4.26, "oxygen_bond_angstrom": 1.816, "share_of_its_oxygens_on_Si": 0.0, "share_of_its_oxygens_on_Hf": 0.38}}, "Si_O_Si_bridges": 48, "oxygens_on_one_Si": 0, "O_O_bonds": 0}, "structure_from_the_learned_potentials": {"cell_angstrom": [10.5, 10.5, 30.0], "elements": "Si O O O O O O O O O Si Si O Si O O O O O Si O O Si Si Si O O Si O O O O O Si Si Si Si O O O Si O Si O O Si O Si O O O O O O O Si Si O O Si O Si Si O O Si O O O O O Si Hf Hf O Hf Hf O O O Hf O Hf O O O O O O O O O O O Hf Hf O O O O O O O O O O O Hf O O O Hf O Hf Hf O Hf O O Hf O Hf Hf O O Hf O O Hf O O Hf Hf O Hf O O O Hf O Hf O O Hf W O O O O W Lu O O O O W O O O W Lu O O O W W O O O O O O O", "tags": "01001000000011111010000110011010001111010101011010101011001001100001111011121212221222222221112211222112122112121211121212221112211121211112122111111111111111111111111111111", "positions_angstrom": [[1.001, 0.464, 6.103], [0.784, 9.311, 9.872], [0.733, 9.462, 5.476], [10.414, 1.648, 5.761], [2.731, 8.987, 11.72], [9.079, 9.995, 8.44], [3.467, 5.588, 7.315], [7.79, 6.24, 5.115], [2.524, 7.428, 5.49], [0.857, 7.606, 7.428], [3.625, 1.691, 6.566], [9.263, 5.832, 5.697], [9.156, 1.892, 12.172], [4.2, 9.569, 11.479], [6.311, 1.983, 12.202], [7.615, 4.1, 12.058], [7.3, 6.643, 11.503], [1.061, 4.887, 7.664], [0.571, 0.036, 12.16], [0.24, 6.236, 8.057], [2.949, 3.075, 7.053], [9.174, 3.035, 7.794], [0.988, 7.881, 5.825], [8.158, 5.313, 11.14], [2.364, 3.758, 11.11], [4.939, 6.402, 5.167], [7.831, 2.153, 5.737], [0.092, 1.477, 11.476], [0.326, 6.415, 9.637], [4.55, 7.909, 7.247], [4.911, 1.853, 9.973], [6.599, 3.22, 7.794], [0.977, 0.293, 7.709], [2.572, 4.368, 7.927], [7.736, 2.537, 11.644], [0.05, 10.429, 8.96], [0.53, 6.218, 11.232], [7.439, 9.006, 10.294], [10.41, 6.859, 5.105], [5.368, 8.497, 11.881], [3.802, 6.824, 6.282], [7.784, 2.361, 10.027], [9.294, 2.764, 6.171], [8.06, 4.834, 9.567], [5.089, 1.95, 5.899], [6.43, 7.835, 10.841], [2.683, 3.953, 9.507], [7.906, 3.385, 8.772], [1.218, 2.652, 11.525], [3.947, 0.714, 7.8], [4.225, 0.542, 12.175], [9.305, 6.053, 7.322], [10.364, 1.226, 9.902], [6.349, 5.993, 7.277], [0.013, 2.502, 16.103], [4.788, 1.954, 11.59], [7.565, 9.588, 8.771], [6.233, 4.165, 5.34], [0.584, 7.698, 11.912], [6.339, 5.727, 5.67], [6.504, 0.295, 8.545], [4.969, 0.549, 9.017], [1.154, 9.148, 11.445], [2.498, 0.951, 5.655], [7.126, 8.416, 7.752], [6.422, 2.822, 6.207], [9.533, 4.225, 5.445], [9.661, 5.51, 11.684], [5.667, 7.172, 9.567], [3.755, 3.211, 11.824], [4.443, 9.788, 9.881], [5.906, 7.376, 7.982], [1.806, 2.673, 20.742], [8.811, 2.638, 20.75], [5.301, 6.739, 19.097], [8.837, 6.949, 24.466], [5.34, 8.095, 20.751], [1.833, 8.203, 22.882], [10.204, 10.383, 17.452], [1.836, 0.229, 23.077], [3.586, 9.615, 23.366], [5.335, 8.203, 22.884], [7.111, 5.35, 19.545], [0.089, 5.799, 24.89], [3.586, 2.992, 24.837], [8.836, 5.477, 23.08], [0.086, 8.239, 24.839], [5.334, 2.953, 22.881], [7.082, 2.991, 24.836], [7.085, 8.242, 24.842], [3.587, 0.552, 24.89], [9.414, 4.841, 14.811], [3.553, 4.06, 21.282], [1.86, 4.142, 19.376], [3.586, 4.364, 23.366], [0.086, 9.614, 23.368], [0.2, 6.764, 20.842], [3.589, 6.796, 20.969], [0.086, 2.991, 24.835], [7.085, 0.552, 24.895], [1.836, 2.954, 22.881], [7.157, 9.34, 21.16], [0.04, 4.056, 21.168], [3.586, 5.802, 24.893], [4.103, 9.173, 14.684], [8.835, 8.204, 22.884], [5.338, 0.228, 23.076], [0.085, 0.11, 19.503], [3.838, 0.322, 17.392], [5.335, 5.478, 23.077], [1.74, 1.272, 19.202], [7.085, 9.614, 23.37], [0.087, 1.555, 21.054], [1.837, 6.949, 24.464], [5.363, 2.809, 20.85], [3.9, 7.917, 17.274], [7.228, 0.002, 19.272], [8.835, 0.227, 23.081], [5.333, 9.625, 19.368], [5.336, 1.699, 24.464], [7.006, 6.825, 20.977], [8.836, 1.7, 24.466], [5.335, 6.949, 24.466], [7.084, 5.802, 24.89], [5.573, 6.478, 15.4], [3.442, 0.032, 19.336], [8.896, 1.21, 19.288], [0.086, 0.552, 24.891], [1.837, 1.701, 24.464], [8.803, 6.474, 19.266], [3.529, 9.347, 21.188], [1.865, 7.93, 20.752], [7.084, 4.365, 23.366], [0.103, 9.305, 21.172], [0.087, 4.365, 23.365], [6.886, 1.546, 20.672], [7.122, 4.075, 21.258], [1.941, 9.44, 16.288], [8.851, 7.871, 20.771], [1.838, 5.479, 23.074], [10.475, 5.241, 19.415], [3.582, 8.242, 24.836], [8.835, 2.953, 22.882], [3.552, 5.281, 19.592], [0.317, 4.221, 15.764], [5.211, 1.097, 15.261], [5.305, 4.147, 19.392], [9.437, 9.332, 15.257], [2.042, 6.695, 18.883], [8.956, 8.853, 16.899], [0.262, 0.498, 15.556], [0.073, 7.886, 17.557], [7.377, 9.688, 17.264], [1.844, 6.71, 15.909], [6.721, 3.495, 15.699], [6.713, 1.774, 16.097], [3.869, 5.168, 17.371], [8.345, 7.248, 16.407], [8.769, 4.002, 19.267], [5.018, 6.453, 17.099], [7.521, 5.504, 15.515], [1.765, 4.243, 14.845], [8.846, 9.132, 19.188], [6.545, 1.581, 17.871], [3.594, 0.045, 15.57], [1.855, 7.805, 17.206], [0.24, 5.02, 17.4], [1.791, 5.23, 11.564], [8.212, 1.196, 15.437], [3.777, 1.598, 20.58], [2.288, 0.944, 14.759], [6.701, 5.557, 17.494], [1.864, 9.224, 19.146]]}, "structure_after_r2SCAN": {"cell_angstrom": [10.5, 10.5, 30.0], "elements": "Si O O O O O O O O O Si Si O Si O O O O O Si O O Si Si Si O O Si O O O O O Si Si Si Si O O O Si O Si O O Si O Si O O O O O O O Si Si O O Si O Si Si O O Si O O O O O Si Hf Hf O Hf Hf O O O Hf O Hf O O O O O O O O O O O Hf Hf O O O O O O O O O O O Hf O O O Hf O Hf Hf O Hf O O Hf O Hf Hf O O Hf O O Hf O O Hf Hf O Hf O O O Hf O Hf O O Hf W O O O O W Lu O O O O W O O O W Lu O O O W W O O O O O O O", "tags": "01001000000011111010000110011010001111010101011010101011001001100001111011121212221222222221112211222112122112121211121212221112211121211112122111111111111111111111111111111", "positions_angstrom": [[1.001, 0.464, 6.103], [0.763, 9.313, 9.866], [0.733, 9.462, 5.476], [10.414, 1.648, 5.761], [2.707, 9.003, 11.664], [9.079, 9.995, 8.44], [3.467, 5.588, 7.315], [7.79, 6.24, 5.115], [2.524, 7.428, 5.49], [0.857, 7.606, 7.428], [3.625, 1.691, 6.566], [9.263, 5.832, 5.697], [9.169, 1.926, 12.164], [4.197, 9.555, 11.475], [6.314, 1.983, 12.189], [7.592, 4.119, 12.062], [7.307, 6.642, 11.507], [1.061, 4.887, 7.664], [0.518, 0.023, 12.165], [0.24, 6.236, 8.057], [2.949, 3.075, 7.053], [9.174, 3.035, 7.794], [0.988, 7.881, 5.825], [8.156, 5.316, 11.118], [2.375, 3.764, 11.111], [4.939, 6.402, 5.167], [7.831, 2.153, 5.737], [0.094, 1.489, 11.463], [0.328, 6.436, 9.63], [4.55, 7.909, 7.247], [4.915, 1.853, 9.961], [6.599, 3.22, 7.794], [0.977, 0.293, 7.709], [2.572, 4.368, 7.927], [7.736, 2.547, 11.646], [0.044, 10.432, 8.955], [0.533, 6.215, 11.221], [7.447, 9.0, 10.29], [10.41, 6.859, 5.105], [5.366, 8.484, 11.865], [3.802, 6.824, 6.282], [7.792, 2.372, 10.032], [9.294, 2.764, 6.171], [8.044, 4.837, 9.554], [5.089, 1.95, 5.899], [6.435, 7.834, 10.836], [2.692, 3.956, 9.504], [7.906, 3.385, 8.772], [1.235, 2.639, 11.494], [3.947, 0.714, 7.8], [4.222, 0.541, 12.138], [9.305, 6.053, 7.322], [10.36, 1.227, 9.895], [6.349, 5.993, 7.277], [-0.086, 2.243, 15.519], [4.787, 1.957, 11.575], [7.565, 9.588, 8.771], [6.233, 4.165, 5.34], [0.569, 7.692, 11.91], [6.339, 5.727, 5.67], [6.504, 0.295, 8.545], [4.968, 0.542, 9.016], [1.13, 9.14, 11.432], [2.498, 0.951, 5.655], [7.126, 8.416, 7.752], [6.422, 2.822, 6.207], [9.533, 4.225, 5.445], [9.663, 5.491, 11.635], [5.68, 7.158, 9.565], [3.769, 3.219, 11.81], [4.455, 9.776, 9.875], [5.906, 7.376, 7.982], [1.762, 2.331, 20.241], [8.757, 2.294, 20.248], [5.232, 6.413, 18.579], [8.786, 6.581, 23.961], [5.295, 7.739, 20.246], [1.783, 7.835, 22.377], [10.134, 10.106, 16.945], [1.786, -0.14, 22.572], [3.535, 9.247, 22.861], [5.285, 7.835, 22.379], [7.069, 5.005, 19.012], [0.038, 5.431, 24.385], [3.535, 2.624, 24.332], [8.786, 5.108, 22.575], [0.035, 7.871, 24.334], [5.284, 2.584, 22.376], [7.031, 2.623, 24.331], [7.035, 7.873, 24.336], [3.537, 0.184, 24.385], [9.425, 4.672, 14.35], [3.51, 3.723, 20.772], [1.811, 3.812, 18.887], [3.536, 3.996, 22.86], [0.035, 9.246, 22.863], [0.158, 6.416, 20.336], [3.541, 6.447, 20.47], [0.036, 2.622, 24.33], [7.034, 0.184, 24.39], [1.786, 2.586, 22.376], [7.124, 8.981, 20.655], [-0.019, 3.705, 20.666], [3.536, 5.433, 24.388], [4.046, 8.96, 14.227], [8.784, 7.835, 22.379], [5.287, -0.14, 22.571], [0.04, -0.224, 19.0], [3.846, 0.044, 16.968], [5.284, 5.11, 22.572], [1.696, 0.936, 18.71], [7.035, 9.246, 22.865], [0.042, 1.213, 20.551], [1.787, 6.58, 23.959], [5.316, 2.481, 20.345], [3.839, 7.608, 16.777], [7.172, -0.336, 18.766], [8.784, -0.141, 22.576], [5.285, 9.279, 18.888], [5.286, 1.331, 23.959], [6.953, 6.469, 20.45], [8.785, 1.331, 23.96], [5.285, 6.581, 23.961], [7.034, 5.434, 24.385], [5.473, 6.164, 14.88], [3.397, -0.306, 18.881], [8.841, 0.859, 18.817], [0.036, 0.183, 24.386], [1.786, 1.332, 23.959], [8.762, 6.134, 18.756], [3.474, 8.996, 20.694], [1.816, 7.584, 20.247], [7.034, 3.997, 22.86], [0.044, 8.955, 20.662], [0.036, 3.996, 22.86], [6.817, 1.202, 20.16], [7.072, 3.73, 20.745], [1.907, 9.181, 15.831], [8.799, 7.528, 20.257], [1.788, 5.11, 22.569], [10.427, 4.898, 18.924], [3.531, 7.874, 24.331], [8.784, 2.585, 22.377], [3.504, 4.948, 19.08], [0.301, 3.96, 15.264], [5.152, 0.856, 14.839], [5.258, 3.819, 18.877], [9.41, 8.992, 14.763], [2.005, 6.378, 18.372], [8.909, 8.542, 16.412], [0.183, 0.214, 15.035], [0.032, 7.602, 17.086], [7.325, 9.385, 16.754], [1.749, 6.469, 15.375], [6.775, 3.203, 15.211], [6.699, 1.481, 15.611], [3.809, 4.838, 16.853], [8.286, 6.942, 15.929], [8.72, 3.658, 18.753], [4.946, 6.137, 16.589], [7.455, 5.236, 14.956], [1.76, 3.973, 14.358], [8.788, 8.788, 18.664], [6.552, 1.285, 17.38], [3.535, -0.194, 15.164], [1.808, 7.514, 16.713], [0.257, 4.698, 16.92], [1.794, 5.236, 11.543], [8.159, 0.836, 14.925], [3.727, 1.263, 20.103], [2.254, 0.769, 14.399], [6.64, 5.264, 16.964], [1.822, 8.894, 18.651]]}, "run_times": ["melt and quench of 2 cells with the learned potential PET-MAD, 64 runs (173 atoms): 2,756 to 6,761 s each on 4 vCPUs (AMD EPYC, Intel Xeon).", "r²SCAN relaxation, 127 runs (173 atoms): 136 to 1,190 s each on 16 vCPUs (AMD EPYC, Intel Xeon).", "HSE06 single point, 4 runs (173 atoms): 491 to 932 s each on 16 vCPUs (AMD EPYC, Intel Xeon)."]}